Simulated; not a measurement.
{"formula": "Ni4B3", "space_group": "C2/c", "property": "dilute substitutional solute", "of": {"solute": "Cu"}, "method": {"name": "r²SCAN supercell, relaxed in a fixed cell and corrected for its strain", "program": "dft", "known_error": "In pure non-magnetic metals, plain r²SCAN missed 22 measured heats of solution by 0.13 eV on average and up to 0.5, 32 changes of volume by 0.6 Å³ and up to 3.8, with transition metals' the worst, and 18 bindings with a vacancy by 0.07 eV and up to 0.2, and all three heats at saturation were 0.3 to 0.7 eV too high; no compound was checked."}, "notes": ["One atom of Cu took the place of one of Ni or B in a supercell of 84 atoms that repeats every 9.3 Å, and the atoms were relaxed in the fixed cell. Each of four unlike sites was calculated.", "An element's sites are numbered in the order in which the structure lists them."], "values": {"replaces": "Ni", "site": ["Ni", "8f", 0.0455, 0.2478, 0.4959], "heat_of_solution_from_its_element_eV": 0.35, "chemical_potential_of_the_replaced_atom_for_that_heat_from_its_element_eV": -0.48, "heat_of_solution_at_saturation_eV": 0.35, "change_of_volume_Å3_per_solute_atom": 1.1}, "structure": {"cell": {"a": 6.302, "b": 4.856, "c": 7.796, "beta": 101.69}, "sites": [["Ni", "8f", 0.0455, 0.2478, 0.4959], ["Ni", "8f", 0.207, 0.4288, 0.7914], ["B", "4e", 0, 0.919, 0.25], ["B", "8f", 0.2353, 0.0759, 0.9399]], "relaxed_in": "r²SCAN", "starting_structure": "a measured one from the Crystallography Open Database"}, "ground_state": {"method": "r²SCAN", "program": "dft", "energy_above_hull_meV_per_atom": 0, "magnetic_order": "none"}, "notes_on_the_results": {"notes": ["Its heat of solution on Ni1 is 0.35 eV, counted from fcc Cu (space group Fm-3m). That is for the growth of the host that favours the solute most, with a chemical potential, counted from the element at 0 K, of −0.48 eV for Ni, in equilibrium with solid NiB from the Materials Project. The heat would be 0.37 eV on Ni2, 0.95 eV on B1 and 2.46 eV on B2, in the growth that favours each. So those differences needn't be site preferences. The Cu prefers the site of Ni1 to that of B1 by 0.82 eV where the host is grown poorest in Ni, and the site of Ni1 to that of B1 by 0.43 eV where it is poorest in B. None of the compounds of Cu that were calculated would form first in that growth, so the heat at saturation is the same. The higher the heat at saturation, the less dissolves.", "With the Cu on Ni1, relaxing moves the nearest atoms: 6 B by 0.05 Å outwards on average; 2 Ni by 0.02 Å inwards. The Cu ends 0.09 Å off the site, and as nearest neighbours has 6 B at 2.12 to 2.47 Å and 6 Ni at 2.50 to 2.53 Å. By the cell's stress and the host's bulk modulus, each atom of Cu would swell the crystal by 1.1 Å³, or 13% of a mean atom's volume. The Cu has next to no moment.", "On Ni2 the Cu would change the volume by +1.0 Å³, and has 5 B at 2.06 to 2.20 Å and 1 Ni at 2.46 Å. On B1 it would change the volume by +5.1 Å³, and has 2 B at 2.01 Å and 8 Ni at 2.24 to 2.52 Å. On B2 it would change the volume by +7.7 Å³, and has 2 B at 1.94 to 2.06 Å and 7 Ni at 2.20 to 2.36 Å.", "No site between the atoms was calculated. Each cell was relaxed again after the Cu had been pushed 0.3 Å off its place, so that no symmetry could hold it. That gained no more than 0.02 eV. A lower form may still have been missed. Zero-point motion and the entropy of vibrations are left out."]}, "run_times": {"this_property": ["Choice of a supercell: 1 s on 16 vCPUs (AMD EPYC).", "r²SCAN single point (14 atoms, 1,296 k-points): 20 s on 16 vCPUs (AMD EPYC).", "r²SCAN single point, 10 runs: from 20 s (14 atoms, 1,296 k-points) to 8.2 min (84 atoms, 216 k-points) on 16 vCPUs (AMD EPYC), summing to 39 min.", "r²SCAN relaxation in a fixed cell, 12 runs (84 atoms, 3×3×3 k-mesh): from 67 s (5 steps) to 2.6 min (6 steps) on 16 vCPUs (AMD EPYC), summing to 21 min.", "Together these used 16 vCPU-hours.", "Its runs, timed or not, include those on the perfect crystal, but not any shared ones behind its elements' energies and its competing phases."]}}